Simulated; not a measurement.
{"film": "amorphous Ga–Zn oxide (Ga:Zn = 1:1)", "defect": "an oxygen vacancy", "method": "Plane-wave PAW DFT in VASP 6.6.1, with the potentials In_d, Ga_d_GW, Zn, O and H, at 450 eV, in a periodic amorphous cell of about 72 metal atoms, made self-consistent at the one k-point (¼, ¼, ¼). Each run begins with a rough one in PBEsol, which in a charged cell gives a BRMIX warning, as it starts from neutral atoms. Every run is a single point at a structure that r²SCAN relaxed in our DFT code, in a cell that a learned potential had quenched. A defect's structure is a minimum from a search about one site. It needn't be the lowest there, nor its charge the stable one. The cell has one defect for about 100 O, and a uniform background cancels any charge. Its O are matched to the perfect film's by the least movement, which also names any vacant site, and a distance from the defect is from the nearest of that site and its H. r²SCAN and LAK are meta-GGAs, and HSE06 is a screened hybrid. A hyperfine coupling, as ESR or ENDOR sees it, is between the cell's one unpaired electron and a nucleus, with the atoms at rest, scalar relativity and no spin–orbit coupling. It has an isotropic (Fermi contact) part and a dipolar one, and its principal values include both. The core's polarisation is included for O, and left out for the metals. The nuclear g-factors are 5.586 for ¹H, −0.758 for ¹⁷O, 1.231 for ¹¹⁵In, 1.344 for ⁶⁹Ga and 0.350 for ⁶⁷Zn, from PySCF's table. An atom's spin is that within its own sphere, so the atoms' spins add up to less than one, and H's small sphere holds only about 37% of a neutral H atom's. The spread is the share of the atoms over which the spin lies, by the participation ratio of their spins' sizes. The pattern's standard deviation is that in field of all the ESR lines together, resolved splittings included, from the couplings of all the cell's In, Ga and H, taken as those isotopes, over all directions, at a g of 2 and in a much greater field. It isn't one line's width, and where one nucleus gives most of it, ESR may see separate lines. In, Ga and Zn count as bonded to O within 2.65, 2.35 and 2.5 Å, and to H within 2.45, 2.2 and 2.25, and H to O within 1.3.", "film's_making": "The film is modelled by 8 cubic, periodic and stoichiometric cells of 162 atoms, with no surface and no hydrogen of their own. A learned potential cooled each from a melt, at 10 K/ps from 1,900 to 700 K, at no pressure. r²SCAN relaxed the cells to zero pressure, though a cube keeps a shear stress of about 1 GPa, and aged them: it put a vacancy (neutral, and +2) or a proton at each O, or a hydride beside each metal atom, relaxed, undid that and relaxed again, and kept any form that was over 0.04 eV lower with no O–O or metal–metal bond. A wider search can still find lower ones. A sputtered or ALD film isn't made so, and its structure may differ.", "known_errors": "Such a form is almost never the stable one, and many sites have none. Of about 2,100, 99% lay over the mean of the two neighbouring charges in HSE06, and a neutral H atom by 1.7 to 3.2 eV. In eight small radicals in r²SCAN, each element's largest principal values were on average within 3% of those of PySCF with all electrons. In another, whose spin lies in a p orbital of O, r²SCAN's isotropic part there was 50% too large, and HSE06's 4%. At a Zn with spin in its d shell, the core's term that is left out can exceed the isotropic coupling. In six defects' cells in r²SCAN, four k-points moved the largest isotropic coupling by at most 3%, though in three the gap closed, so a larger cell, which wasn't tried, might not hold the electron so. LAK's and HSE06's values are at r²SCAN's structure, and would differ at their own. No second code has repeated a film.", "lab_check": "Against the largest principal values at ten nuclei, of interstitial Zn in ZnSe, H in CaF₂, muonium in MgO and the radicals ZnH, GaO and InO, HSE06's median miss was 5%, with eight within 30%, which passes our bars of 15% and three quarters. r²SCAN's was 5%, and LAK's 6%. But the only Ga and In among them, in GaO and InO, were 46 and 68% too small in HSE06, 30 and 44% in r²SCAN, and 10 and 12% in LAK. We found no measured coupling of a vacancy, or in a film.", "series": "Hyperfine couplings: oxygen vacancies in amorphous Ga–Zn oxide (Ga:Zn = 1:1)", "cell": {"name": "cell 3, site 128", "atoms_with_no_defect": "Ga36 Zn36 O90", "side_Å": 12.71, "film's_density_g/cm³": 5.17}, "charge": "+1", "metals_about_the_vacant_site_in_the_perfect_film": "GaZn3", "atoms_within_4_Å_of_the_defect_or_described_below,_by_their_numbers_in_this_cell,_xyz_in_Å": "the vacant site: 0.00 0.00 0.00; Zn 66: -1.01 -0.41 -1.54; O 75: 1.65 0.66 0.66; Zn 37: -0.72 -0.26 1.82; Zn 44: -0.12 2.04 0.27; Ga 4: 1.72 -1.24 0.16; O 118: 0.42 -1.85 2.04; O 130: 2.54 -0.44 -1.39; O 135: -2.51 -0.58 1.41; O 124: 1.17 -2.72 -0.73; O 90: -1.98 2.25 0.82; O 150: -2.86 0.32 -1.39; O 158: -0.10 2.83 -1.50; Ga 32: -3.10 0.85 0.39; O 101: -0.94 -2.14 -2.26; Ga 6: 1.64 1.31 2.50; O 134: 0.45 0.37 -3.25; O 100: -0.01 0.83 3.23; Ga 28: 3.05 1.36 -0.77; O 132: 0.64 2.99 1.79; Ga 5: 0.71 2.19 -3.00; Ga 26: 2.08 -0.56 -3.17; O 149: 3.20 -2.00 0.98", "electrons": "one more than O²⁻, OH⁻, H⁻ and H₂ need", "spin's_spread": {"r²SCAN": 0.069, "LAK": 0.065, "HSE06": 0.061}, "atom_with_the_most_spin_in_its_sphere": {"r²SCAN": "Zn 66", "LAK": "Zn 66", "HSE06": "Zn 66"}, "nuclei,_which_are_any_H_and_the_atoms_with_the_most_spin_or_contact_density": [{"nucleus": "⁶⁷Zn of atom 66", "neighbours": "O at 1.88, 1.99 and 2.38 Å; nearest metal Ga at 3.11 Å", "from_the_defect_Å": 1.89, "in_the_perfect_film": "O at 1.84, 1.90 and 1.97 Å; nearest metal Ga at 3.05 Å", "moved_from_there_Å": 0.35, "spin_in_s,_p_and_d": {"r²SCAN": "0.081 0.051 0.002", "LAK": "0.085 0.054 0.001", "HSE06": "0.083 0.051 0.003"}, "isotropic_coupling_MHz": {"r²SCAN": 376, "LAK": 376, "HSE06": 372}, "principal_values_MHz": {"r²SCAN": [366, 368, 392], "LAK": [365, 367, 394], "HSE06": [362, 364, 389]}}, {"nucleus": "¹⁷O of atom 75", "neighbours_(and_how_many_O_each_metal_has)": "Ga at 1.94 Å (5 O), Ga at 1.97 Å (4 O), Ga at 2.13 Å (5 O), Zn at 2.28 Å (4 O)", "from_the_defect_Å": 1.9, "in_the_perfect_film": "Ga at 1.92 Å (5 O), Ga at 1.97 Å (5 O), Ga at 2.07 Å (5 O), Zn at 2.10 Å (4 O)", "moved_from_there_Å": 0.84, "spin_in_s,_p_and_d": {"r²SCAN": "0.009 0.050 0.000", "LAK": "0.009 0.053 0.000", "HSE06": "0.010 0.048 0.000"}, "isotropic_coupling_MHz": {"r²SCAN": -84, "LAK": -83, "HSE06": -92}, "principal_values_MHz": {"r²SCAN": [-74, -75, -104], "LAK": [-73, -73, -102], "HSE06": [-81, -82, -112]}}, {"nucleus": "¹⁷O of atom 150", "neighbours_(and_how_many_O_each_metal_has)": "Ga at 1.87 Å (4 O), Zn at 1.99 Å (3 O), Ga at 2.10 Å (5 O), Zn at 2.18 Å (4 O)", "from_the_defect_Å": 3.2, "in_the_perfect_film": "Ga at 1.88 Å (4 O), Zn at 1.97 Å (3 O), Ga at 2.12 Å (5 O), Zn at 2.16 Å (4 O)", "moved_from_there_Å": 0.09, "spin_in_s,_p_and_d": {"r²SCAN": "0.005 0.037 0.000", "LAK": "0.005 0.040 0.000", "HSE06": "0.005 0.036 0.000"}, "isotropic_coupling_MHz": {"r²SCAN": -46.6, "LAK": -47.5, "HSE06": -46.0}, "principal_values_MHz": {"r²SCAN": [-38.9, -39.2, -61.7], "LAK": [-39.8, -40.0, -62.7], "HSE06": [-38.4, -38.7, -60.9]}}, {"nucleus": "⁶⁷Zn of atom 44", "neighbours": "O at 1.93, 1.94, 1.96 and 2.28 Å; nearest metal Zn at 2.84 Å", "from_the_defect_Å": 2.06, "in_the_perfect_film": "O at 1.91, 1.92, 1.96 and 2.01 Å; nearest metal Zn at 2.87 Å", "moved_from_there_Å": 0.12, "spin_in_s,_p_and_d": {"r²SCAN": "0.014 0.015 0.007", "LAK": "0.012 0.014 0.008", "HSE06": "0.016 0.017 0.006"}, "isotropic_coupling_MHz": {"r²SCAN": 64.5, "LAK": 55.5, "HSE06": 69.5}, "principal_values_MHz": {"r²SCAN": [60.2, 61.6, 71.9], "LAK": [50.8, 52.2, 63.3], "HSE06": [64.9, 66.3, 77.2]}}, {"nucleus": "⁶⁷Zn of atom 37", "neighbours": "O at 1.86, 1.92 and 1.97 Å; nearest metal Zn at 2.84 Å", "from_the_defect_Å": 1.97, "in_the_perfect_film": "O at 1.89, 1.96, 1.97 and 2.03 Å; nearest metal Zn at 2.87 Å", "moved_from_there_Å": 0.08, "spin_in_s,_p_and_d": {"r²SCAN": "0.009 0.016 0.011", "LAK": "0.007 0.015 0.011", "HSE06": "0.011 0.018 0.010"}, "isotropic_coupling_MHz": {"r²SCAN": 41.1, "LAK": 31.5, "HSE06": 45.5}, "principal_values_MHz": {"r²SCAN": [35.6, 38.8, 49.0], "LAK": [25.8, 28.9, 39.9], "HSE06": [39.8, 42.6, 54.0]}}, {"nucleus": "⁶⁹Ga of atom 4", "neighbours": "O at 1.81, 1.85, 1.93 and 1.97 Å; nearest metal Ga at 3.07 Å", "from_the_defect_Å": 2.13, "in_the_perfect_film": "O at 1.84, 1.90, 1.92, 1.97 and 2.07 Å; nearest metal Zn at 2.95 Å", "moved_from_there_Å": 0.19, "spin_in_s,_p_and_d": {"r²SCAN": "0.003 0.002 0.002", "LAK": "0.001 0.001 0.002", "HSE06": "0.003 0.003 0.003"}, "isotropic_coupling_MHz": {"r²SCAN": 53.0, "LAK": 26.8, "HSE06": 55.1}, "principal_values_MHz": {"r²SCAN": [49.4, 50.0, 59.7], "LAK": [23.5, 23.7, 33.3], "HSE06": [50.9, 51.4, 63.1]}}], "ESR_pattern's_standard_deviation_mT": {"whole": {"r²SCAN": 3.9, "LAK": 2.9, "HSE06": 3.5}, "without_the_nucleus_that_adds_most": {"r²SCAN": 3.3, "LAK": 2.5, "HSE06": 2.7}}, "run_times": ["r²SCAN single point with spin, and hyperfine couplings, in VASP (161 atoms): 1,784 s on 16 vCPUs (AMD EPYC).", "LAK single point with spin, and hyperfine couplings, in VASP (161 atoms): 2,502 s on 16 vCPUs (AMD EPYC).", "HSE06 single point with spin, and hyperfine couplings, in VASP (161 atoms): 4,081 s on 32 vCPUs (AMD EPYC)."]}